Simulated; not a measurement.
{"formula": "BaAuBi", "space_group": "I4_1md", "property": "Mössbauer parameters", "of": {"nucleus": "197Au"}, "method": {"name": "r²SCAN+rVV10", "program": "dft", "known_error": "Those of linear gold(I) were 11 to 38% too small, and those of square-planar gold(III) up to 1.9 mm/s off, most of all where the measured one is near zero."}, "notes": ["Spin–orbit coupling is left out, which can move the gradients at and beside Au and Bi. In our tests it moved some heavy elements' by next to nothing, and Bi's in Bi₂Se₃ by over half.", "The line was fitted to shifts from −1.47 to +2.45 mm/s, so one outside that range may be further off."], "values": {"sites": {"Au": {"isomer_shift_mm_per_s": null, "quadrupole_splitting_mm_per_s": 4.11, "Vzz_1e21_V_per_m2": 38.8, "asymmetry": 0.0, "Vzz_axis": "at right angles to c"}}}, "structure": {"cell": {"a": 4.807, "c": 16.996}, "sites": [["Ba", "4a", 0, 0, 0], ["Au", "4a", 0, 0, 0.4177], ["Bi", "4a", 0, 0, 0.5838]], "relaxed_in": "r²SCAN+rVV10", "starting_structure": "a calculated one from the Alexandria database"}, "ground_state": {"method": "r²SCAN+rVV10", "program": "dft", "energy_above_hull_meV_per_atom": 64, "magnetic_order": "none"}, "notes_on_the_results": {"notes": ["The parameters are for atoms at rest. Velocities are for the γ ray of 77.3 keV. The splitting has the sign of eQVzz, for the ground level's tabulated quadrupole moment Q of +547 mb (Stone, IAEA, INDC(NDS)-0833, 2021).", "At Au the isomer shift comes out as +3.11 mm/s.", "By Löwdin's projections in the DFT code, Au's d orbitals hold 9.72 electrons, and dxy + dx²−y² − (dxz + dyz)/2 − dz² is −0.02, with z along the axis of Vzz. These counts move charge from anions to cations, so they compare only between sites with like neighbours, and to about 0.03 electron. A positive imbalance makes Vzz more positive, but uneven p orbitals, which aren't counted, often outweigh it.", "The isomer shift is against a source in Pt, from the density at the nucleus by a straight line that is fitted to the measured shifts of 12 sites. It misses those by nearly a fifth of their range, so the shift isn't given as a value.", "The remaining notes are on the crystal's structure and ground state.", "The crystal lies 64 meV per atom above another structure of this formula, in space group P6_3/mmc."]}, "run_times": {"this_property": ["r²SCAN+rVV10 single point with electric field gradients (6 atoms, 2,304 k-points): 1.8 min on 4 vCPUs (Intel Xeon).", "r²SCAN+rVV10 single point with electric field gradients on a coarser k-mesh as a check (6 atoms, 1,125 k-points): 30 s on 4 vCPUs (Intel Xeon).", "r²SCAN+rVV10 single point (6 atoms, 400 k-points): 47 s on 4 vCPUs (Intel Xeon).", "Together these used 12 vCPU-minutes."]}}